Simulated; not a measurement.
{"formula": "K3LaTb2Se6", "space_group": "C2/m", "property": "relaxed structure and formation energy", "method": {"name": "r²SCAN+rVV10", "program": "our DFT code"}, "notes": ["A learned potential took the relaxation's first steps, and DFT finished it. No distortion of lower symmetry was looked for, except any that an order of spins or orbitals brings, so the crystal may be unstable against one.", "The hull is built from a list of measured and predicted phases of these elements, in the same method. Most of those were relaxed by a learned potential and then loosely by DFT, which in a few left the potential's cell as it was.", "A label such as K1 counts that element's sites, in the structure's order.", "The formation energy is relative to bcc K, double hcp La, hcp Tb (taken without spin, though weak 5d moments would lower that metal by about 20 meV per atom in r²SCAN with 4f frozen) and trigonal Se.", "Our list of phases has no other structure of this formula, so none was compared.", "Tb is calculated as trivalent, with its 4f electrons held in the core, so their moment and levels are left out. Its PAW file is pslibrary's, regenerated with an added f projector that was set by agreement with VASP.", "Holding 4f in the core leaves false steps in formation energy from one lanthanide to the next. The energy above the hull mostly cancels these steps. A frozen 4f shell overstates the lanthanides' contraction. In our r²SCAN tests against measured cells, insulators' volumes were typically 2% too large with Pr or Nd and 1 to 2% too small with Dy to Tm, against 0.5% too large with Y, La or Lu.", "The gap in r²SCAN+rVV10 is usually too narrow, but the 4f levels that are left out, above all Pr's and Tb's, can really lie inside a wide gap, and make the real one narrower still."], "structure": {"cell": {"a": 7.381, "b": 12.789, "c": 7.945, "beta": 108.07}, "sites": [["K", "2a", 0, 0, 0], ["K", "4g", 0, 0.3354, 0], ["La", "2d", 0, 0.5, 0.5], ["Tb", "4h", 0, 0.167, 0.5], ["Se", "4i", 0.2255, 0, 0.7104], ["Se", "8j", 0.2426, 0.3278, 0.7109]], "relaxed_in": "r²SCAN+rVV10", "before_relaxation": {"source": "a calculated one from the Alexandria database", "space_group": "C2/m", "cell": {"a": 7.45, "b": 12.906, "c": 8.082, "beta": 107.91}, "sites": [["K", "2a", 0, 0, 0], ["K", "4g", 0, 0.3347, 0], ["La", "2d", 0, 0.5, 0.5], ["Tb", "4h", 0, 0.1668, 0.5], ["Se", "4i", 0.2255, 0, 0.7076], ["Se", "8j", 0.2411, 0.3282, 0.7076]]}}, "values": {"formation_energy_eV_per_atom": -2.067, "energy_above_hull_meV_per_atom": 5, "band_gap_eV": 2.35, "gap_is_direct": false, "least_direct_gap_eV": 2.72, "density_g_per_cm3": 4.88, "volume_Å3_per_atom": 29.71, "magnetic_order_without_4f_moments": "none", "dimensions_of_bonding": 3, "is_polar": false, "nearest_neighbours_Å": {"Tb–Se": 2.9, "La–Se": 3.0, "K–Se": 3.23}, "neighbours": {"K1": "6 Se (2 at 3.23 and 4 at 3.32 Å) [KSe₆ octahedron, angles 80 to 100°]", "K2": "6 Se (2 at 3.25, 2 at 3.31 and 2 at 3.32 Å) [KSe₆ octahedron, angles 79 to 101°]", "La": "6 Se at 3.00 Å [LaSe₆ octahedron, angles 86 to 94°]", "Tb": "6 Se at 2.90 Å [TbSe₆ octahedron, angles 85 to 93°]", "Se1": "2 Tb at 2.90 Å, 1 La at 3.00 Å and 3 K (1 at 3.23 and 2 at 3.31 Å)", "Se2": "2 Tb at 2.90 Å, 1 La at 3.00 Å and 3 K (1 at 3.25 and 2 at 3.32 Å)"}, "lowest_mixture_of_other_formulas": [{"formula": "KTbSe2", "space_group": "R-3m", "share_of_atoms": 0.667, "formation_energy_eV_per_atom": -2.06, "structure_is_by_analogy": true}, {"formula": "KLaSe2", "space_group": "R-3m", "share_of_atoms": 0.333, "formation_energy_eV_per_atom": -2.097, "structure_is_by_analogy": true}], "energy_above_that_mixture_meV_per_atom": 5}, "notes_on_the_results": {"notes": ["Through its 6 Se, La shares edges with 6 Tb. Through its 6 Se, Tb shares edges with 3 La and 3 Tb. That count leaves out K.", "No moments survive from a start with parallel spins.", "The band gap is indirect, from Γ to the zone-boundary point k = (0, 1, 0). The least direct gap lies at a point near k = (0, 0.85, 0). Here k is in the reciprocal axes of the conventional cell."], "on_the_method": {"known_error": "On compounds with a large volume per atom in our tests, it missed measured formation enthalpies by 0.06 eV per atom and volumes by 1.7% on average. Its competing phases and elements may have used any of our builds. Put on one zero, their energies agreed within 0.13 meV per atom in nine of ten, but about one magnetic run in fifty ended in another state."}}, "run_times": {"relaxation_and_ground_state": ["The learned potential PET-OMat, first guess at the structure, which DFT may not use (12 atoms): 10 s on 4 vCPUs (Intel Xeon).", "Our DFT code, r²SCAN+rVV10 single point (12 atoms, 3×3×3 k-mesh, spin-polarised): 16 s on 4 vCPUs (AMD EPYC).", "Our DFT code, r²SCAN+rVV10 single point (12 atoms, 108 k-points): 12 s on 16 vCPUs (Intel Xeon).", "Our DFT code, r²SCAN+rVV10 relaxation (12 atoms, 3×3×3 k-mesh, 5 steps): 8 s on 16 vCPUs (Intel Xeon).", "Our DFT code, r²SCAN+rVV10 single point with band energies, 2 runs (12 atoms, 3×3×3 k-mesh): 10 s (bands at 47 k-points) and 12 s (bands at 69 k-points) on 16 vCPUs (Intel Xeon).", "Our DFT code, r²SCAN+rVV10 single point with band energies (12 atoms, 3×3×3 k-mesh, bands at 23 k-points): 9 s on 4 vCPUs (AMD EPYC).", "Together these used 14 vCPU-minutes."]}}